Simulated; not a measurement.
{"formula": "Li2Mg2(SO4)3", "space_group": "Pbcn", "property": "point defect", "of": {"defect": "interstitial O"}, "method": {"name": "HSE06 supercell at one k-point, with the atoms held where r²SCAN left them after a search in PBEsol, and corrected for its size", "program": "VASP 6.6.1, with our DFT code for the band gap and the permittivities, and pydefect 0.10.1 for the correction"}, "notes": ["Charges from +2 to −2 were calculated, in a supercell of 76 atoms whose images lie 8.6 Å apart. There, at one mean-value k-point, away from Γ, VASP relaxed 16 defect structures with PBEsol, and then, with r²SCAN, the best at each charge that the defect held. A relaxation stops, often at its first step in the second functional, once it is predicted to gain under 4 meV more in the first or 8 meV in the second, and that gain is counted. One that runs out of steps may have up to 50 meV left. The size correction (after Kumagai and Oba) uses a static permittivity of 5.2 to 5.5 by axis.", "Each charge's spin was chosen at a k-point that splits degenerate levels, and in PBEsol unless another came close there, so a higher one may be the true one. Only its likeliest places were calculated, so a lower one may have been missed. Only the nearest neighbours are listed, so longer bonds may be left out.", "The remaining notes are on the crystal's structure and ground state.", "The gap in r²SCAN is typically 20 to 30% too narrow, by our tests."], "caution": "Some of these results are doubtful; see the notes after them.", "structure": {"cell": {"a": 12.143, "b": 8.56, "c": 8.707}, "sites": [["Li", "8d", 0.1808, 0.2146, 0.2233], ["Mg", "8d", 0.1106, 0.2542, 0.5417], ["S", "4c", 0, 0.4528, 0.25], ["S", "8d", 0.1484, 0.1049, 0.8953], ["O", "8d", 0.0353, 0.1483, 0.9305], ["O", "8d", 0.0629, 0.4535, 0.6412], ["O", "8d", 0.0786, 0.3491, 0.332], ["O", "8d", 0.16, 0.0672, 0.3925], ["O", "8d", 0.1819, 0.1671, 0.7432], ["O", "8d", 0.2226, 0.1697, 0.015]], "relaxed_in": "r²SCAN", "starting_structure": "a measured one from the Crystallography Open Database"}, "values": {"host_band_gap_eV": 7.77, "stable_charges": [1, 0, -1, -2], "transition_levels": [{"charges": "+1/0", "above_valence_band_eV": 1.74, "below_conduction_band_eV": 6.03}, {"charges": "0/-1", "above_valence_band_eV": 4.07, "below_conduction_band_eV": 3.7}, {"charges": "-1/-2", "above_valence_band_eV": 4.15, "below_conduction_band_eV": 3.62}]}, "ground_state": {"method": "r²SCAN", "program": "our DFT code", "energy_above_hull_meV_per_atom": 0, "magnetic_order": "none"}, "notes_on_the_results": {"notes": ["VASP then ran HSE06 on five of the defect's structures and on the perfect cell, with the atoms held. Those are the states that were stable in r²SCAN or might become so, and the hybrid hasn't tested any other charge. The valence-band top is the perfect cell's highest level, moved by r²SCAN's step from its k-point to the true top, and the gap of 7.8 eV is HSE06's by our DFT code.", "As the Fermi level rises through the gap, the defect's charge goes from +1 to 0, then −1, then −2. (+1/0) lies 1.74 eV above the valence-band top and 6.03 eV below the conduction-band bottom. (0/−1) lies 4.07 eV above the valence-band top and 3.70 eV below the conduction-band bottom. (−1/−2) lies 4.15 eV above the valence-band top and 3.62 eV below the conduction-band bottom.", "Counting from the valence-band top, the study from r²SCAN's energies, in the same gap, has (+1/0) at 1.73 eV; (0/−1) at 3.82 eV; (−1/−2) at 4.20 eV.", "At a charge of −2, it has 1 S at 1.71 Å, 1 Li at 1.90 Å and 1 Mg at 2.07 Å, and one Li atom has moved 0.9 Å towards it. At a charge of −1, with one unpaired electron and 94% of the atoms' spin on two O, it has 1 S at 1.70 Å, 1 Li at 2.01 Å and 1 O at 2.01 Å. At a charge of 0, it has 1 O at 1.49 Å. At a charge of +1, with one unpaired electron and 75% of the atoms' spin on one O, it has 1 O at 1.34 Å.", "At a charge of +2, HSE06 leaves a force of 1.5 eV/Å, net of any in the perfect cell, on an atom of a localised state that misses being stable by 0.30 eV, so that state might gain up to some tenths of an eV by relaxing.", "The charge −1 is stable by only 0.04 eV, which is within this method's error, so it may not be stable at all. HSE06 often makes so wide a gap too narrow, by a few tenths of an eV or, in the widest, by over 2 eV, so levels may lie further from one edge or both than is given, and one just inside the true gap may be missed."], "on_the_method": {"known_error": "This sort of defect wasn't checked systematically, but donors' levels deeper than 0.1 eV were 0.3 eV from measured ones on average, and anion vacancies' 0.5 eV."}}, "run_times": {"this_property": ["Our DFT code, r²SCAN single point (76 atoms, 18 k-points): 9 s on 16 vCPUs (AMD EPYC).", "Our DFT code, HSE06 single point (76 atoms, 8 k-points): 5.8 min on 32 vCPUs (Intel Xeon).", "Our DFT code, r²SCAN single point with band energies (76 atoms, 24 k-points, bands at 4 k-points): 12 s on 16 vCPUs (AMD EPYC).", "Our DFT code, r²SCAN DFPT Γ-point phonons, permittivity and Born charges with their ground state (76 atoms, 18 k-points, further k-points of its own for the field's response): 9.7 min on 16 vCPUs (Intel Xeon).", "pydefect, finite-size charge corrections, 19 runs: 2 to 3 s each on 4 vCPUs, summing to 43 s.", "Its runs, timed or not, include those on the perfect crystal, and the semilocal search for the defect's structures."]}}